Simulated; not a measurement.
{"formula": "CaMgBr4", "space_group": "C2/m", "property": "electric field gradients and quadrupole couplings", "method": {"name": "r²SCAN+rVV10", "program": "dft", "known_error": "In our tests on 74 crystals, 83 quadrupole couplings of various elements lay typically 10% from the measured ones, and within 25% four times in five, though small ones can be far off."}, "notes": ["The gradients are for atoms at rest. Vzz is the tensor's principal value of largest size. A coupling is the size of eQVzz/h, for the isotope's tabulated quadrupole moment Q (Stone, IAEA, INDC(NDS)-0833, 2021). A site's number counts its element's sites in the structure's order.", "The remaining notes are on the crystal's structure and ground state.", "The gap of a halide in r²SCAN+rVV10 is typically 25 to 35% too narrow, by our tests."], "caution": "Some of these results are doubtful; see the notes after them.", "structure": {"cell": {"a": 14.31, "b": 4.009, "c": 7.01, "beta": 118.88}, "sites": [["Ca", "2a", 0, 0, 0], ["Mg", "2d", 0, 0.5, 0.5], ["Br", "4i", 0.1209, 0, 0.769], ["Br", "4i", 0.3767, 0, 0.6895]], "relaxed_in": "r²SCAN+rVV10", "starting_structure": "a calculated one from the Alexandria database"}, "values": {"sites": {"Ca": {"Vzz_1e21_V_per_m2": 0.97, "asymmetry": 0.91, "isotope": "43Ca", "quadrupole_coupling_size_MHz": 0.956, "highest_NQR_line_MHz": 0.187}, "Mg": {"Vzz_1e21_V_per_m2": 0.34, "asymmetry": 0.75, "isotope": "25Mg", "quadrupole_coupling_size_MHz": 1.62, "highest_NQR_line_MHz": 0.446}, "Br1": {"Vzz_1e21_V_per_m2": 6.83, "asymmetry": 0.81, "Vzz_axis": "along b", "isotope": "79Br", "quadrupole_coupling_size_MHz": 51.0, "highest_NQR_line_MHz": 28.1}, "Br2": {"Vzz_1e21_V_per_m2": 6.29, "asymmetry": 0.24, "Vzz_axis": "at 14° to its shortest bond (to Mg)", "isotope": "79Br", "quadrupole_coupling_size_MHz": 46.9, "highest_NQR_line_MHz": 23.7}}}, "ground_state": {"method": "r²SCAN+rVV10", "program": "dft", "energy_above_hull_meV_per_atom": 19, "magnetic_order": "none"}, "notes_on_the_results": {"notes": ["By Löwdin's projections, Br1's p orbital along the axis of Vzz holds 1.86 electrons, and the two across it 1.88 each on average; Br2's p orbital along the axis of Vzz holds 1.84 electrons, and the two across it 1.85 each on average. These counts move charge from anions to cations, so they compare only between sites with like neighbours, and to about 0.03 electron. In our tests an imbalance of under 0.2 electron followed the gradient poorly.", "Where the asymmetry is near 1, Vzz's sign and axis say little."]}, "run_times": {"this_property": ["r²SCAN+rVV10 single point with electric field gradients (6 atoms, 243 k-points): 18 s on 4 vCPUs (Intel Xeon).", "r²SCAN+rVV10 single point (6 atoms, 243 k-points): 19 s on 4 vCPUs (Intel Xeon).", "Together these used 2.5 vCPU-minutes."]}}